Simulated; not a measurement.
{"formula": "V(CO3)2", "space_group": "P2_1/c", "property": "electronic permittivity and Born charges", "method": {"name": "HSE06 perturbation theory, with the ions held, on the structure from r²SCAN+U (U = 1 eV on V), in its magnetic order", "program": "dft", "known_error": "In our tests of HSE06 on 15 magnetic insulators, beside four in which it gave no value or didn't finish, the electronic permittivity was typically 6% from the measured one, and no crystal's mean error was much over 10%, except in two compounds of Eu, whose values were 20 and 51% too high."}, "notes": ["The indices and the reflectance, at normal incidence, hold well below the gap and above the vibrations, and the polarisability is by Clausius and Mossotti's relation. A single permittivity is a mean over directions, and the single index and the reflectance follow from the mean electronic permittivity. The principal indices are listed lowest first, and the birefringence is their spread.", "Tensors have x along a and y in the plane of a and b, and a Born tensor is that of the atom at its site's listed position, with a row for each direction of the field. An element's sites are numbered in the structure's order.", "The structure's stability wasn't tested in HSE06.", "The remaining notes are on the crystal's structure and ground state.", "r²SCAN+U can choose the wrong magnetic order, or give one to a crystal that really has none.", "A U can give moments to a compound with one d electron that really has none, as it does the metal SrVO₃, and VO₂, whose ions really pair."], "caution": "Some of these results are doubtful; see the notes after them.", "values": {"electronic_permittivity": 3.93, "refractive_index": 1.98, "principal_refractive_indices": [1.766, 2.01, 2.155], "birefringence": 0.39, "reflectance_below_the_gap": 0.109, "electronic_polarisability_Å3_per_formula_unit": 11.6, "electronic_permittivity_tensor": [[4.41, 0, 0.29], [0, 3.12, 0], [0.29, 0, 4.28]], "born_charges_e": [{"site": "V", "mean": 5.95, "tensor": [[6.68, -0.6, -0.82], [-0.47, 5.02, 1.04], [1.95, -0.17, 6.17]]}, {"site": "C", "mean": 3.29, "tensor": [[4.43, 0.12, 1.6], [0.72, 1.2, -2.1], [-0.95, -0.97, 4.25]]}, {"site": "O1", "mean": -1.9, "tensor": [[-3.24, -0.77, 0.51], [-0.8, -0.99, 0.68], [1.03, 0.68, -1.47]]}, {"site": "O2", "mean": -2.12, "tensor": [[-1.2, -0.04, -0.22], [0.22, -1.4, -2.06], [0.33, -1.38, -3.75]]}, {"site": "O3", "mean": -2.25, "tensor": [[-3.32, -1.11, -1.48], [-1.12, -1.32, -0.76], [-1.39, -0.74, -2.12]]}]}, "structure": {"cell": {"a": 4.556, "b": 5.454, "c": 9.163, "beta": 120.24}, "sites": [["V", "2a", 0, 0, 0], ["C", "4e", 0.331, 0.2306, 0.8251], ["O", "4e", 0.0717, 0.1941, 0.8376], ["O", "4e", 0.3093, 0.2043, 0.1863], ["O", "4e", 0.3654, 0.7021, 0.5449]], "relaxed_in": "r²SCAN+U (U = 1 eV on V)", "starting_structure": "a calculated one from the Alexandria database"}, "ground_state": {"method": "r²SCAN+U", "program": "dft", "energy_above_hull_meV_per_atom": 53, "magnetic_order": "ferromagnetic"}, "notes_on_the_results": {"notes": ["Where the gap without exact exchange is narrow or closed, as it is here, HSE06's electronic permittivity can be far off."]}, "run_times": {"this_property": ["HSE06 single point (18 atoms, 40 k-points, spin-polarised): 2.8 min on 16 vCPUs (Intel Xeon).", "HSE06 DFPT permittivity and Born charges with their ground state (18 atoms, 40 k-points, further k-points of its own for the field's response, spin-polarised): 2.8 min on 32 vCPUs (AMD EPYC).", "Together these used 2.3 vCPU-hours."]}}